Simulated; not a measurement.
{"series": "The resistance of grain boundaries in Nb (bcc): the misorientation of the (111) twin, on other planes through [1-10]", "what_changes": "the plane's inclination to (111). A member keeps its usual name, which may be another description of the same boundary.", "about": "These values are gathered from the members' own records, and the series may have further members that aren't given here. A pair of members is compared in the methods that have both. The methods disagree on it if two put it in opposite orders, each by more than any stated margin, and it's otherwise too close to tell if one is within that margin. Signs are counted likewise. A percentage is null where the mean size is within the margin. Agreement between methods doesn't show that they're right.", "quantities": [{"quantity": "the specific resistance at 300 K, in fΩ m²", "methods_and_checks": ["Landauer transmission from plane-wave DFT, in r²SCAN, PBEsol and LAK (the meta-GGA of Lebeda, Aschebrock and Kümmel), across one flat, ordered boundary that r²SCAN relaxed from potentials' proposals. The resistance leaves out the perfect crystals' ballistic one. This method missed its lab check. As a share of what measured polycrystals show for each boundary crossed, which is itself uncertain by up to twofold, the median resistance of clean coincidence boundaries was about 90% in Al, 20% in Cu and 20% in Ni. Against less certain measurements it was about 50% in Au and 80% in Mo. Aluminium's coherent twin resisted 9 times as much as in its one measurement, in each of two programs. Earlier studies by this method missed too, as real boundaries in bulk metals resisted more than the calculated ones."], "members": [{"member": "Σ3 (111)[1-10] symmetric tilt boundary, at 0.0°", "note": "In the transmission's longer slab r²SCAN leaves a force of 0.12 eV/Å on a relaxed atom.", "r²SCAN": 0.434, "PBEsol": 0.424, "LAK": 0.449}, {"member": "Σ3 (774)/(558)[1-10] asymmetric tilt boundary, at 13.3°", "note": "The bicrystal in which it was searched was distorted even in its grains' middles, so thicker grains may have another form. In the transmission's longer slab r²SCAN leaves a force of 0.14 eV/Å on a relaxed atom.", "r²SCAN": 0.706, "PBEsol": 0.684, "LAK": 0.731}, {"member": "Σ3 (552)/(112)[1-10] asymmetric tilt boundary, at 19.5°", "note": "In the transmission's longer slab r²SCAN leaves a force of 0.10 eV/Å on a relaxed atom.", "r²SCAN": 0.522, "PBEsol": 0.509, "LAK": 0.538}, {"member": "Σ3 (110)/(114)[1-10] asymmetric tilt boundary, at 35.3°", "r²SCAN": 0.559, "PBEsol": 0.548, "LAK": 0.574}, {"member": "Σ3 (77-2)/(1 1 10)[1-10] asymmetric tilt boundary, at 46.7°", "note": "In the transmission's longer slab r²SCAN leaves a force of 0.10 eV/Å on a relaxed atom.", "r²SCAN": 0.543, "PBEsol": 0.529, "LAK": 0.558}, {"member": "Σ3 (22-1)/(001)[1-10] asymmetric tilt boundary, at 54.7°", "note": "In the transmission's longer slab r²SCAN leaves a force of 0.11 eV/Å on a relaxed atom.", "r²SCAN": 0.515, "PBEsol": 0.504, "LAK": 0.53}, {"member": "Σ3 (55-4)/(-1-18)[1-10] asymmetric tilt boundary, at 64.8°", "note": "In the transmission's longer slab r²SCAN leaves a force of 0.10 eV/Å on a relaxed atom.", "r²SCAN": 0.475, "PBEsol": 0.465, "LAK": 0.487}, {"member": "Σ3 (11-1)/(-1-15)[1-10] asymmetric tilt boundary, at 70.5°", "note": "In the transmission's longer slab r²SCAN leaves a force of 0.12 eV/Å on a relaxed atom.", "r²SCAN": 0.45, "PBEsol": 0.437, "LAK": 0.464}, {"member": "Σ3 (112)[1-10] symmetric tilt boundary, at 90.0°", "r²SCAN": 0.351, "PBEsol": 0.344, "LAK": 0.358}], "agreement": {"margin": 0.02, "all methods": {"on_each_member's_sign": {"agree": 9, "disagree": 0}, "on_each_pair's_order": {"agree": 32, "disagree": 0, "too_close_to_tell": 4}}, "PBEsol against r²SCAN": {"on_each_member's_sign": {"agree": 9, "disagree": 0}, "on_each_pair's_order": {"agree": 32, "disagree": 0, "too_close_to_tell": 4}, "mean_difference": -0.0123, "mean_absolute_difference_as_percent_of_the_mean_size": 2.4, "mean_absolute_difference_in_changes_between_members_as_percent_of_their_mean_size": 3.9}, "LAK against r²SCAN": {"on_each_member's_sign": {"agree": 9, "disagree": 0}, "on_each_pair's_order": {"agree": 32, "disagree": 0, "too_close_to_tell": 4}, "mean_difference": 0.0149, "mean_absolute_difference_as_percent_of_the_mean_size": 2.9, "mean_absolute_difference_in_changes_between_members_as_percent_of_their_mean_size": 4.2}}}]}